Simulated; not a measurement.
{"formula": "Zr10Al3Sb3", "space_group": "P-62m", "property": "Mössbauer parameters", "of": {"nucleus": "121Sb"}, "method": {"name": "r²SCAN", "program": "dft", "known_error": "In our tests its isomer shifts missed 16 measured ones by 0.5 mm/s on average, and its quadrupole couplings missed 83 measured ones of various elements, three of them Sb's, by 10% in the median."}, "notes": ["The parameters are for atoms at rest. Velocities are for the γ ray of 37.13 keV. The coupling is eQVzz, for the ground level's tabulated quadrupole moment Q of −543 mb (Stone, IAEA, INDC(NDS)-0833, 2021).", "The isomer shift is against InSb, from the density at the nucleus by a straight line that is fitted to the measured shifts of 16 sites. In our tests that line put InSb itself at +0.47 mm/s, and not at zero. How well it ranks similar crystals hasn't been tested.", "Spin–orbit coupling is left out, which can move the gradients at and beside Sb. In our tests it moved some heavy elements' by next to nothing, and Bi's in Bi₂Se₃ by over half.", "Where the asymmetry is near 1, the signs and Vzz's axis say little."], "values": {"sites": {"Sb": {"isomer_shift_mm_per_s": 2.17, "quadrupole_coupling_mm_per_s": -4.6, "Vzz_1e21_V_per_m2": 10.5, "asymmetry": 0.93, "Vzz_axis": "along c"}}}, "structure": {"cell": {"a": 8.374, "c": 5.714}, "sites": [["Zr", "3f", 0.2498, 0, 0], ["Zr", "3g", 0.7547, 0, 0.5], ["Zr", "4h", "1/3", "2/3", 0.2432], ["Al", "3f", 0.611, 0, 0], ["Sb", "3g", 0.3961, 0, 0.5]], "relaxed_in": "r²SCAN", "starting_structure": "a calculated one from the Materials Project"}, "ground_state": {"method": "r²SCAN", "program": "dft", "energy_above_hull_meV_per_atom": 29, "magnetic_order": "none"}, "notes_on_the_results": {"notes": ["By Löwdin's projections, Sb's valence shell holds 1.43 s and 3.67 p electrons, of which the p orbital along the axis of Vzz holds 1.18 electrons, and the two across it 1.25 each on average. These counts move charge from anions to cations, so they compare only between sites with like neighbours, and to about 0.03 electron. In our tests an imbalance of under 0.2 electron followed the gradient poorly. In a few test crystals an s electron was worth about −19 mm/s of shift, and a p electron +1.", "The remaining notes are on the crystal's structure and ground state.", "An estimate puts this formula's other structure higher. It rests on a stored DFT result in the DFT code's r²SCAN+rVV10, shifted by a fit to the scale of the DFT code's r²SCAN. Only the shift depends on a structure that a learned potential relaxed."]}, "run_times": {"this_property": ["r²SCAN single point with electric field gradients (16 atoms, 704 k-points): 28 s on 16 vCPUs (Intel Xeon).", "r²SCAN single point with electric field gradients (16 atoms, 324 k-points): 27 s on 4 vCPUs (AMD EPYC).", "r²SCAN single point (16 atoms, 324 k-points): 37 s on 4 vCPUs (AMD EPYC).", "Together these used 12 vCPU-minutes."]}}